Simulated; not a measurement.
{"formula": "Sc6Ru5Sb", "space_group": "Immm", "property": "relaxed structure and formation energy", "method": {"name": "r²SCAN", "program": "dft", "known_error": "On alloys and other crystals with few anions or none in our tests, it missed measured formation enthalpies by 0.05 eV per atom and volumes by 1.5% on average. Its competing phases and elements may have used any of our builds. Put on one zero, their energies agreed within 0.13 meV per atom in nine of ten, but about one magnetic run in fifty ended in another state."}, "notes": ["A learned potential took the relaxation's first steps, and DFT finished it. No distortion of lower symmetry was looked for, except any that an order of spins or orbitals brings, so the crystal may be unstable against one.", "The values with spin–orbit coupling rest on a further run, with no atom moved. All the others leave it out.", "The hull is built from a list of measured and predicted phases of these elements, in the same method. Most of those were relaxed by a learned potential and then loosely by DFT, which in a few left the potential's cell as it was.", "In our tests the cohesive energies of 22 transition metals missed by 0.4 eV per atom on average, and a compound carries its elements' errors in proportion.", "The states at the Fermi level are averaged over about 0.1 eV.", "A label such as Sc1 counts that element's sites, in the structure's order.", "The formation energy is relative to hcp Sc (ferromagnetic in r²SCAN, unlike the real metal; the moments lower that metal by about 40 meV per Sc atom), hcp Ru and rhombohedral Sb.", "Our list of phases has no other structure of this formula, so none was compared."], "values": {"formation_energy_eV_per_atom": -0.654, "energy_above_hull_meV_per_atom": 0, "cohesive_energy_eV_per_atom": 5.5, "band_gap_eV": 0.0, "states_at_fermi_level_per_eV_per_atom": 0.33, "unenhanced_sommerfeld_coefficient_mJ_per_K2_per_mol_of_atoms": 0.77, "density_g_per_cm3": 7.22, "volume_Å3_per_atom": 17.19, "magnetic_order": "none", "formation_energy_with_spin_orbit_eV_per_atom": -0.652, "band_gap_with_spin_orbit_eV": 0.0, "states_at_fermi_level_with_spin_orbit_per_eV_per_atom": 0.33, "dimensions_of_bonding": 3, "is_polar": false, "nearest_neighbours_Å": {"Sc–Ru": 2.72, "Sc–Sb": 2.92}, "neighbours": {"Sc1": "6 Ru (2 at 2.72, 2 at 2.73 and 2 at 2.86 Å), 2 Sb at 2.92 Å and 6 Sc (1 at 2.98, 4 at 3.29 and 1 at 3.67 Å)", "Sc2": "7 Ru at 2.74 to 2.88 Å, 1 Sb at 2.95 Å and 6 Sc at 3.08 to 3.50 Å", "Ru1": "8 Sc (4 at 2.72 and 4 at 2.85 Å), 4 Ru at 3.23 Å and 2 Sb at 3.33 Å", "Ru2": "8 Sc (2 at 2.73 and 6 at 2.77 Å) and 6 Ru (2 at 3.23, 2 at 3.25 and 2 at 3.33 Å)", "Ru3": "8 Sc (2 at 2.74, 2 at 2.86 and 4 at 2.88 Å), 2 Sb at 3.16 Å and 4 Ru (2 at 3.25 and 2 at 3.33 Å)", "Sb": "8 Sc (4 at 2.92 and 4 at 2.95 Å) and 6 Ru (4 at 3.16 and 2 at 3.33 Å)"}, "lowest_mixture_of_other_formulas": [{"formula": "ScRu", "space_group": "Pm-3m", "share_of_atoms": 0.833, "formation_energy_eV_per_atom": -0.559, "structure_is_from": "the Materials Project"}, {"formula": "ScSb", "space_group": "Fm-3m", "share_of_atoms": 0.167, "formation_energy_eV_per_atom": -1.121, "structure_is_from": "the Materials Project"}], "energy_above_that_mixture_meV_per_atom": -2}, "structure": {"cell": {"a": 4.551, "b": 6.655, "c": 13.619}, "sites": [["Sc", "4g", 0, 0.2242, 0], ["Sc", "8l", 0, 0.263, 0.3259], ["Ru", "2b", 0, 0.5, 0.5], ["Ru", "4i", 0, 0, 0.1682], ["Ru", "4j", 0.5, 0, 0.3387], ["Sb", "2c", 0.5, 0.5, 0]], "relaxed_in": "r²SCAN", "before_relaxation": {"source": "a calculated one from the Alexandria database", "space_group": "Immm", "cell": {"a": 4.566, "b": 6.682, "c": 13.691}, "sites": [["Sc", "4g", 0, 0.2252, 0], ["Sc", "8l", 0, 0.2625, 0.3264], ["Ru", "2b", 0, 0.5, 0.5], ["Ru", "4i", 0, 0, 0.1683], ["Ru", "4j", 0.5, 0, 0.3384], ["Sb", "2c", 0.5, 0.5, 0]]}}, "notes_on_the_results": {"notes": ["The relaxed crystal is itself among the listed phases, one from Alexandria.", "No lower state came from starting with parallel or opposed spins."]}, "run_times": {"relaxation_and_ground_state": ["The learned potential PET-MAD, first guess at the structure, which DFT may not use (12 atoms): 12 s on 4 vCPUs (Intel Xeon).", "r²SCAN single point, 9 runs (12 atoms): from 12 s (160 k-points, light settings) to 34 s (160 k-points, spin-polarised, light settings) on 4 vCPUs (AMD EPYC), summing to 3.2 min.", "r²SCAN single point, 3 runs (24 atoms, spin-polarised, light settings): from 18 s (80 k-points) to 33 s (120 k-points) on 16 vCPUs (AMD EPYC), summing to 70 s.", "r²SCAN relaxation (12 atoms, 192 k-points, 5 steps): 12 s on 16 vCPUs (AMD EPYC).", "r²SCAN single point with band energies (12 atoms, 192 k-points, bands at 171 k-points): 13 s on 16 vCPUs (AMD EPYC).", "r²SCAN single point with density of states (12 atoms, 135 k-points, 1,080-point k-mesh for the density of states): 13 s on 16 vCPUs (AMD EPYC).", "r²SCAN+SOC single point with density of states (12 atoms, 135 k-points, 1,080-point k-mesh for the density of states): 47 s on 16 vCPUs (AMD EPYC).", "Together these used 55 vCPU-minutes."]}}